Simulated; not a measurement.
{"formula": "C11H11N3O7", "space_group": "P-1", "property": "Bader charges", "method": {"name": "r²SCAN+rVV10, with Bader's analysis of the density", "program": "our DFT code", "known_error": "In our tests on over 100 crystals, our DFT code's and VASP's mean charges of an element differed by 0.01 e in the median, and by about 0.3 e at most, in perchlorates, where our DFT code's match a calculation with all the electrons."}, "notes": ["Sites are numbered by element in the order of the structure's list, and are given only where an element's atoms differ by 0.05 e or more.", "A Bader charge is not an oxidation state: in a salt it's usually smaller, and in an alloy it also counts how the atoms share the space.", "Our own script averages the atoms' charges, and gives any maximum of the density on a bond between two like atoms of a non-metal or metalloid to those atoms.", "The remaining notes are on the crystal's structure and ground state.", "In a crystal of molecules, the gap in r²SCAN+rVV10 was typically 35 to 45% narrower than by G₀W₀ in our tests."], "values": {"mean_charges_e": {"C": 0.8, "H": 0.34, "O": -1.24, "N": -1.29}, "charges_of_unlike_sites_e": {"C1": 0.55, "C2": 1.56, "C3": -0.01, "C4": 1.64, "C5": 0.59, "C6": 0.58, "C7": 0.0, "C8": -0.02, "C9": 1.69, "C10": 0.57, "C11": 1.69, "H1": 0.11, "H2": 0.1, "H3": 0.66, "H4": 0.13, "H5": 0.49, "H6": 0.11, "H7": 0.66, "H8": 0.51, "H9": 0.66, "H10": 0.17, "H11": 0.1, "N1": -1.28, "N2": -1.33, "N3": -1.26}, "mean_basin_volumes_Å3": {"C": 7.8, "H": 4.0, "O": 17.1, "N": 15.2}}, "structure": {"cell": {"a": 4.883, "b": 9.974, "c": 12.72, "alpha": 93.43, "beta": 101.84, "gamma": 95.11}, "sites": [["C", "2i", 0.06, 0.2709, 0.3675], ["C", "2i", 0.121, 0.728, 0.5513], ["C", "2i", 0.0984, 0.3172, 0.7809], ["C", "2i", 0.1583, 0.052, 0.8828], ["C", "2i", 0.1888, 0.1557, 0.3473], ["C", "2i", 0.251, 0.3772, 0.2429], ["C", "2i", 0.2421, 0.204, 0.7424], ["C", "2i", 0.2705, 0.0868, 0.7881], ["C", "2i", 0.2815, 0.3967, 0.8785], ["C", "2i", 0.3723, 0.2605, 0.2199], ["C", "2i", 0.3919, 0.232, 0.6536], ["H", "2i", 0.0965, 0.7184, 0.1956], ["H", "2i", 0.0502, 0.388, 0.7189], ["H", "2i", 0.1164, 0.9095, 0.9735], ["H", "2i", 0.165, 0.0678, 0.3921], ["H", "2i", 0.218, 0.5378, 0.5821], ["H", "2i", 0.2808, 0.4671, 0.2012], ["H", "2i", 0.2855, 0.5425, 0.985], ["H", "2i", 0.3682, 0.6141, 0.4821], ["H", "2i", 0.363, 0.8438, 0.4324], ["H", "2i", 0.3885, 0.0122, 0.7569], ["H", "2i", 0.4965, 0.2559, 0.1582], ["O", "2i", 0.0344, 0.1287, 0.932], ["O", "2i", 0.1484, 0.8296, 0.5005], ["O", "2i", 0.157, 0.4919, 0.9187], ["O", "2i", 0.2068, 0.9297, 0.9106], ["O", "2i", 0.4086, 0.3454, 0.62], ["O", "2i", 0.491, 0.87, 0.3803], ["O", "2i", 0.4744, 0.6254, 0.0851], ["N", "2i", 0.0915, 0.382, 0.3158], ["N", "2i", 0.2455, 0.6172, 0.538], ["N", "2i", 0.3428, 0.1503, 0.2722]], "relaxed_in": "r²SCAN+rVV10", "starting_structure": "a measured one from the Crystallography Open Database"}, "ground_state": {"method": "r²SCAN+rVV10", "program": "our DFT code", "energy_above_hull_meV_per_atom": 204, "magnetic_order": "none"}, "notes_on_the_results": {"notes": ["The remaining notes are on the crystal's structure and ground state.", "Its volume ends 7% smaller than in the measured structure from which it began. The calculation leaves out thermal and zero-point expansion."]}, "run_times": {"this_property": ["Our DFT code, r²SCAN+rVV10 single point with Bader charges (64 atoms, 80 k-points): 89 s on 16 vCPUs (Intel Xeon)."]}}